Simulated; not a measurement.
{"formula": "Ba10MnRu4O20", "space_group": "I4/mmm", "property": "phonon spectrum", "method": {"name": "harmonic phonons by finite displacements in r²SCAN+U", "program": "The DFT code for the forces and phonopy 4.13 for the interpolation, with our own scripts for the force constants and sums", "known_error": "In our tests on crystals that r²SCAN makes magnetic metals, the highest optical frequency at Γ, without any longitudinal shift, was typically 4% from the measured one and at worst 19% (12 crystals), but it gave a stable ferromagnet (hcp Co) a large imaginary mode in two programs."}, "notes": ["The force constants are from frozen waves at 4 distinct wavevectors, on a superlattice that is at least 8 Å across. The softest waves were calculated again with more k-points.", "The electrons are smeared by 0.15 eV, which weakens any anomaly that comes from the Fermi surface.", "On a superlattice under 10 Å across the displacements may be off by 5% or more, since it has few of the long waves on which they rest.", "The sums over the modes are given whether or not the crystal survives to each temperature, and leave out anharmonicity, thermal expansion, the electrons' part and the spins' part.", "But for a few atoms, the crystal's cell is nearly 5 copies of a smaller one.", "The smaller cell's bands and phonon branches are folded into this one's zone, so a gap may be direct, or a state or mode lie at Γ, only by that folding.", "The k-points can move a metal's low modes far: in our tests a denser mesh raised one by half in one metal, and made a large imaginary one real in another.", "An instability that the Fermi surface causes between the calculated wavevectors could be missed, as could a weak one to a uniform strain.", "The Debye temperature is that of a Debye spectrum with the same mean frequency, and can lie far from the usual one, which rests on the sound waves.", "The dispersion's lines are in the reciprocal axes of the conventional cell, and run from Γ up to the wave that doubles the primitive cell. A point with * is interpolated, which is least sure for the lowest branches, and can make a real mode imaginary. On a superlattice under 10 Å across, a low mode with * can be off by half or more, as one was in our test of HfVGe. Only the lowest and the highest modes are listed, and … stands for the rest.", "Wavevectors q are in the reciprocal axes of the conventional cell.", "The remaining notes are on the crystal's structure and ground state.", "r²SCAN+U can choose the wrong magnetic order, or give one to a crystal that really has none."], "caution": "Some of these results are doubtful; see the notes after them.", "structure": {"cell": {"a": 4.009, "c": 66.518}, "sites": [["Ba", "4e", 0, 0, 0.0692], ["Ba", "4e", 0, 0, 0.1283], ["Ba", "4e", 0, 0, 0.2711], ["Ba", "4e", 0, 0, 0.3293], ["Ba", "4e", 0, 0, 0.4727], ["Mn", "2a", 0, 0, 0], ["Ru", "4e", 0, 0, 0.1998], ["Ru", "4e", 0, 0, 0.4006], ["O", "4c", 0, 0.5, 0], ["O", "4e", 0, 0, 0.0298], ["O", "4e", 0, 0, 0.169], ["O", "4e", 0, 0, 0.2305], ["O", "4e", 0, 0, 0.3701], ["O", "4e", 0, 0, 0.4304], ["O", "8g", 0, 0.5, 0.0995], ["O", "8g", 0, 0.5, 0.1998]], "relaxed_in": "r²SCAN+U (U = 1.7 eV on Mn)", "starting_structure": "a guess, made by putting other elements into another crystal's structure, and relaxing or resizing it with learned potentials"}, "values": {"has_imaginary_modes": false, "highest_frequency_cm-1": 621, "optical_frequencies_at_gamma_cm-1": [24, 24, 24, 24, 43, 43, 44, 44, 51, 51, 82, 82, 84, 84, 91, 91, 91, 92, 94, 94, 100, 100, 127, 130, 136, 136, 136, 136, 137, 137, 137, 137, 139, 144, 157, 159, 161, 162, 167, 172, 172, 203, 239, 239, 241, 241, 247, 247, 247, 247, 264, 264, 264, 264, 270, 270, 272, 272, 273, 273, 280, 280, 288, 288, 288, 288, 295, 295, 298, 298, 302, 302, 302, 302, 308, 308, 325, 326, 337, 345, 355, 365, 368, 381, 395, 400, 425, 439, 439, 482, 482, 482, 482, 486, 486, 486, 486, 492, 511, 523, 545, 555], "frequencies_at_zone_boundary_cm-1": {"q = (0, 0, 1)": [12, 12, 13, 13, 26, 27, 35, 35, 35, 35, 47, 47, 73, 74, 80, 80, 86, 86, 89, 89, 94, 94, 100, 100, 101, 125, 135, 136, 136, 136, 136, 137, 137, 137, 137, 140, 146, 159, 159, 161, 165, 166, 172, 172, 203, 239, 239, 241, 241, 247, 247, 247, 247, 264, 264, 264, 264, 271, 271, 273, 273, 273, 273, 281, 281, 287, 287, 287, 287, 297, 297, 299, 299, 302, 302, 303, 303, 311, 311, 328, 331, 336, 353, 361, 367, 367, 391, 395, 422, 426, 442, 442, 481, 481, 481, 481, 487, 487, 487, 487, 499, 508, 528, 550, 557], "q = (1/2, 0, 1/2)": [76, 76, 80, 80, 81, 81, 87, 87, 87, 87, 91, 92, 94, 94, 94, 96, 99, 99, 102, 103, 111, 113, 115, 116, 116, 118, 129, 130, 130, 154, 158, 158, 159, 159, 163, 164, 172, 172, 182, 183, 187, 187, 190, 218, 229, 236, 236, 241, 241, 263, 263, 264, 266, 266, 269, 269, 275, 275, 287, 287, 293, 293, 296, 301, 307, 307, 319, 319, 319, 319, 324, 326, 326, 327, 328, 333, 338, 346, 355, 356, 366, 366, 370, 384, 396, 397, 413, 421, 424, 431, 432, 436, 443, 447, 448, 476, 476, 477, 481, 481, 490, 555, 555, 594, 594], "q = (1/2, 1/2, 0)": [102, 103, 103, 103, 104, 105, 105, 106, 108, 108, 109, 109, 110, 110, 119, 119, 120, 122, 122, 122, 122, 122, 122, 124, 124, 127, 127, 128, 128, 131, 131, 132, 132, 139, 156, 157, 158, 159, 170, 171, 181, 181, 193, 218, 218, 219, 219, 219, 219, 232, 233, 233, 234, 237, 237, 239, 239, 240, 252, 252, 280, 320, 320, 320, 320, 330, 330, 330, 330, 333, 333, 336, 336, 344, 344, 344, 344, 345, 357, 358, 359, 371, 377, 377, 386, 386, 386, 421, 421, 422, 423, 426, 430, 430, 432, 473, 483, 565, 565, 566, 567, 588, 588, 621, 621]}, "dispersion_cm-1": {"(ζ, 0, 0)": {"ζ = 0": [0, 0, 0, 24, 24, 24, 24, 43, 43, 44, 44, 51, 51, 82, 82, 84, 84, 91, 91, 91, 92, 93, 93, 100, 100, 127, "…", 492, 511, 523, 545, 555], "ζ = 1/2*": [76, 76, 80, 80, 81, 81, 87, 87, 87, 87, 91, 93, 93, 94, 95, 96, 98, 100, 101, 103, "…", 481, 481, 489, 555, 555, 594, 594], "ζ = 1": [12, 12, 13, 13, 26, 27, 35, 35, 35, 35, 47, 47, 73, 74, 80, 80, 86, 86, 89, 89, 94, 94, 100, 100, 101, "…", 499, 508, 528, 550, 557]}, "(ζ, ζ, 0)": {"ζ = 0": [0, 0, 0, 24, 24, 24, 24, 43, 43, 44, 44, 51, 51, 82, 82, 84, 84, 91, 91, 91, 92, 93, 93, 100, 100, 127, "…", 492, 511, 523, 545, 555], "ζ = 1/4*": [76, 77, 79, 79, 80, 80, 82, 82, 83, 86, 89, 89, 90, 93, 95, 101, "…", 531, 531, 533, 533, 551, 551], "ζ = 1/2": [102, 103, 103, 103, 104, 105, 105, 106, 108, 109, 109, 109, 109, 110, 119, 119, 120, "…", 565, 565, 566, 567, 588, 588, 621, 621]}, "(0, 0, ζ)": {"ζ = 0": [0, 0, 0, 24, 24, 24, 24, 43, 43, 44, 44, 51, 51, 82, 82, 84, 84, 91, 91, 91, 92, 93, 93, 100, 100, 127, "…", 492, 511, 523, 545, 555], "ζ = 1/2*": [6, 6, 14, 18, 18, 30, 30, 38, 40, 40, 46, 46, 63, 81, 81, 83, 85, 85, 90, 90, 94, 94, 98, 100, 100, "…", 495, 509, 526, 547, 556], "ζ = 1": [12, 12, 13, 13, 26, 27, 35, 35, 35, 35, 47, 47, 73, 74, 80, 80, 86, 86, 89, 89, 94, 94, 100, 100, 101, "…", 499, 508, 528, 550, 557]}}, "density_of_states": {"bin_width_cm-1": 40, "percent_of_modes": [0, 5, 17, 8, 10, 9, 7, 8, 13, 5, 6, 2, 4, 3, 2, 0]}, "mean_frequency_cm-1": 258, "mean_frequency_by_element_cm-1": {"Ba": 109, "Mn": 281, "Ru": 237, "O": 336}, "debye_temperature_of_the_mean_frequency_K": 496, "widest_gap_cm-1": 0, "zero_point_energy_meV_per_atom": 48.1, "vibrational_free_energy_meV_per_atom": {"50 K": 48, "100 K": 45, "200 K": 32, "298 K": 10, "600 K": -97, "1000 K": -298}, "vibrational_entropy_J_per_K_mol_atoms": {"50 K": 2.1, "100 K": 7.3, "200 K": 17.6, "298 K": 25.6, "600 K": 41.6, "1000 K": 54.0}, "isochoric_heat_capacity_J_per_K_mol_atoms": {"50 K": 4.6, "100 K": 10.9, "200 K": 18.4, "298 K": 21.4, "600 K": 24.0, "1000 K": 24.6}, "isochoric_specific_heat_at_298_K_J_per_g_K": 0.349, "mean_on_site_force_constant_N_per_m": {"Ba": 109, "Mn": 283, "Ru": 395, "O": 119}, "rms_displacement_along_one_axis_at_298_K_Å": {"Ba": 0.078, "Mn": 0.061, "Ru": 0.056, "O": 0.089}, "rms_displacement_along_one_axis_at_0_K_Å": {"Ba": 0.035, "Mn": 0.036, "Ru": 0.03, "O": 0.06}, "rms_displacement_by_axis_at_298_K_Å": {"Ba": {"c": 0.073, "perpendicular to c": 0.081}, "Mn": {"c": 0.062, "perpendicular to c": 0.061}, "Ru": {"c": 0.059, "perpendicular to c": 0.055}, "O": {"c": 0.09, "perpendicular to c": 0.088}}}, "ground_state": {"method": "r²SCAN+U", "program": "dft", "energy_above_hull_meV_per_atom": 14, "magnetic_order": "ferromagnetic", "kind_of_order_is_decided_in_this_method": false}, "notes_on_the_results": {"notes": ["The zone's boundary is listed only where a wave doubles the cell. The softest mode there has 62% of its kinetic energy on Ba, 23% on Ru and 15% on O, and moves the atoms mostly perpendicular to c.", "The spectrum has no gap wider than 6 cm⁻¹.", "It's calculated as a metal, without LO–TO splitting, so if the real crystal has a gap, the top of each band of modes may be too low.", "The forces are those of its calculated ferromagnetic order at 0 K.", "The remaining notes are on the crystal's structure and ground state.", "The magnetic order is undecided, since the lowest states are too close to rank with confidence.", "The crystal comes out as a metal with its U, which suits insulators: a U favours moments, and an order of charges or orbitals that would open a gap can be missed.", "The ground state leaves out spin–orbit coupling, which is strong on Ru, and can change or remove the moments, and with them the order and any gap."]}, "run_times": {"this_property": ["r²SCAN+U single point, 49 runs (spin-polarised): from 65 s (35 atoms, 200 k-points) to 9.2 min (70 atoms, 100 k-points) on 16 vCPUs, summing to 4.2 h.", "r²SCAN+U single point, 72 runs (70 atoms, spin-polarised): from 3.6 min (100 k-points) to 24 min (196 k-points) on 32 vCPUs, summing to 9.7 h.", "phonopy, phonon spectrum and thermal properties from given force constants (35 atoms): 4 s on 4 vCPUs (Intel Xeon).", "phonopy, phonon density of states from given force constants (35 atoms): 3 s on 4 vCPUs (Intel Xeon).", "phonopy, phonon dispersion from given force constants (35 atoms): 2 s on 4 vCPUs (Intel Xeon).", "Together these used 379 vCPU-hours."]}}